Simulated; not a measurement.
{"formula": "ZrRh2Cu", "space_group": "Fm-3m", "property": "plasma frequency and Fermi velocity", "method": {"name": "r²SCAN", "program": "The DFT code and BoltzTraP2 26.3.1", "known_error": "In our tests on 28 metals, its plasma frequencies missed the measured ones by 13% in the median and were mostly too high, most of all in the magnets Fe and FeSn, at 1.7 and 2.6 times the measured."}, "notes": ["BoltzTraP2 interpolated the bands from 120 irreducible k-points. The sums over the Fermi surface are at 300 K, without spin–orbit coupling. The plasma frequency is Drude's, unscreened. All electrons are taken to have one mean free path λ, which isn't calculated. Correlations that make electrons heavier are left out."], "values": {"plasma_frequency_eV": 4.37, "rms_fermi_velocity_1e5_m_per_s": 3.78, "resistivity_times_mean_free_path_1e-16_ohm_m2": 10.6}, "structure": {"cell": {"a": 6.217}, "sites": [["Zr", "4a", 0, 0, 0], ["Rh", "8c", 0.25, 0.25, 0.25], ["Cu", "4b", 0.5, 0.5, 0.5]], "relaxed_in": "r²SCAN", "starting_structure": "a calculated one from the Alexandria database"}, "ground_state": {"method": "r²SCAN", "program": "dft", "energy_above_hull_meV_per_atom": 75, "magnetic_order": "none"}, "notes_on_the_results": {"notes": ["On their own k-mesh, these sums have 0.77 states per eV and atom at the Fermi level.", "The remaining notes are on the crystal's structure and ground state.", "The crystal lies 75 meV per atom above another structure of this formula, one from Alexandria in space group P4/mmm."]}, "run_times": {"this_property": ["r²SCAN single point with band energies, 3 runs (4 atoms, 9×9×9 k-mesh): from 8 s (bands at 56 k-points) to 21 s (bands at 320 k-points) on 4 vCPUs (Intel Xeon), summing to 38 s.", "BoltzTraP2, band interpolation and Boltzmann transport, 2 runs (4 atoms, 3 bands): 9 s (56 irreducible k-points) and 9 s (120 irreducible k-points) on 4 vCPUs (Intel Xeon).", "Together these used 3.7 vCPU-minutes."]}}